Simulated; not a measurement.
{"formula": "AgInTe2", "space_group": "Pna2_1", "property": "electric field gradients and quadrupole couplings", "method": {"name": "r²SCAN+rVV10", "program": "dft", "known_error": "In our tests on 74 crystals, 83 quadrupole couplings of various elements lay typically 10% from the measured ones, and within 25% four times in five, though small ones can be far off."}, "notes": ["The gradients are for atoms at rest. Vzz is the tensor's principal value of largest size. A coupling is the size of eQVzz/h, for the isotope's tabulated quadrupole moment Q (Stone, IAEA, INDC(NDS)-0833, 2021). A site's number counts its element's sites in the structure's order.", "Spin–orbit coupling is left out, which can move the gradients at and beside In and Te. In our tests it moved some heavy elements' by next to nothing, and Bi's in Bi₂Se₃ by over half.", "The remaining notes are on the crystal's structure and ground state.", "r²SCAN+rVV10 puts Cu's and Ag's filled d levels too high, so such a compound's gap is typically 0.6 to 1.1 eV too narrow, and can close.", "With spin–orbit coupling a gap in r²SCAN+rVV10 is usually too narrow, so it needn't be nearer the real one than the gap without."], "structure": {"cell": {"a": 7.846, "b": 9.11, "c": 7.488}, "sites": [["Ag", "4a", 0.0906, 0.1233, 0], ["In", "4a", 0.0777, 0.626, 0.0045], ["Te", "4a", 0.0786, 0.6299, 0.629], ["Te", "4a", 0.0852, 0.1206, 0.6298]], "relaxed_in": "r²SCAN+rVV10", "starting_structure": "a guess, made by putting other elements into another crystal's structure, and relaxing or resizing it with learned potentials"}, "values": {"sites": {"Ag": {"Vzz_1e21_V_per_m2": 1.12, "asymmetry": 0.79}, "In": {"Vzz_1e21_V_per_m2": -0.94, "asymmetry": 0.65, "Vzz_axis": "at 55° to its shortest bond (to Te)", "isotope": "115In", "quadrupole_coupling_size_MHz": 17.5, "highest_NQR_line_MHz": 2.81}, "Te1": {"Vzz_1e21_V_per_m2": -26.2, "asymmetry": 0.72}, "Te2": {"Vzz_1e21_V_per_m2": -25.1, "asymmetry": 0.65}}}, "ground_state": {"method": "r²SCAN+rVV10", "program": "dft", "energy_above_hull_meV_per_atom": 6, "magnetic_order": "none"}, "notes_on_the_results": {"notes": ["By Löwdin's projections, In's p orbital along the axis of Vzz holds 0.58 electrons, and the two across it 0.57 each on average. These counts move charge from anions to cations, so they compare only between sites with like neighbours, and to about 0.03 electron. In our tests an imbalance of under 0.2 electron followed the gradient poorly.", "The remaining notes are on the crystal's structure and ground state.", "The crystal lies 6 meV per atom above another structure of this formula, a measured one (COD 1509412) in space group I-42d."]}, "run_times": {"this_property": ["r²SCAN+rVV10 single point with electric field gradients (16 atoms, 72 k-points): 20 s on 16 vCPUs (AMD EPYC).", "r²SCAN+rVV10 single point (16 atoms, 72 k-points): 31 s on 16 vCPUs (AMD EPYC).", "Together these used 14 vCPU-minutes."]}}